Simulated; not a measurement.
{"formula": "Dy2O3", "space_group": "Ia-3", "property": "a dopant's or impurity's charge states, levels and formation energy", "of": {"defect": "interstitial Cr"}, "series": ["Guests between the atoms in Dy2O3 (Ia-3)", "Cr between the atoms in different crystals"], "results": {"r²SCAN": {"method": {"name": "r²SCAN supercell at one k-point, searched from several starting structures in PBEsol, corrected for its size, and set against HSE06's band edges, with the energies of the states that are stable or nearly so from a larger supercell of 160 atoms", "program": "VASP 6.6.1 for the supercells and the alignment of the band edges, and our DFT code for the host's permittivities, gap in HSE06 and competing phases, with our own scripts for the search, the relaxations and the size correction", "known_error": "As it's run here, against 10 measured levels of interstitials (all in Si or Ge), this method was 0.08 eV off on average, or 7% of the gap (18% at worst), where guessing mid-gap is 27% off. Any that it didn't find in the gap (2) count as at its edge. That passed our mark. The tests of the method as it's run here weren't blind: the calculation, and our rules for which values count, were refined after results on those cases had been seen, though nothing was fitted to them. Formation energies were checked only for 8 interstitial 3d metals in Si, and were 0.43 eV (16%) from measured ones on average, and mostly too low.", "formation_energies": "They are VASP's, all lowered by 0.08 eV, which is our DFT code's difference from it on single points at a charge of +3, each with its own elements. That is because VASP's PAW files here are lighter. For these runs in our DFT code, VASP's structures were stretched evenly by 0.67% in length, to its own lattice for this crystal. At a charge of 0 the shifted energy still lies about 0.17 eV above our DFT code's."}, "values": {"host_band_gap_in_HSE06_eV": 5.45, "stable_charges": [5, 4, 3, 2, 1, 0], "further_charges_may_be_stable": true, "transition_levels": [{"charges": "+5/+4", "above_valence_band_eV": 0.05, "below_conduction_band_eV": 5.41}, {"charges": "+4/+3", "above_valence_band_eV": 0.74, "below_conduction_band_eV": 4.72}, {"charges": "+3/+2", "above_valence_band_eV": 3.18, "below_conduction_band_eV": 2.27}, {"charges": "+2/+1", "above_valence_band_eV": 4.0, "below_conduction_band_eV": 1.45}, {"charges": "+1/0", "above_valence_band_eV": 4.7, "below_conduction_band_eV": 0.75}], "formation_energy_with_fermi_level_at_valence_band_top_eV": {"+6": -6.81, "+5": -7.7, "+4": -7.65, "+3": -6.92, "+2": -3.74, "+1": 0.26, "0": 4.96}, "formation_energy_with_fermi_level_in_mid_gap_eV": 1.26, "growth_for_these_energies": {"favours_the_defect": "most", "chemical_potentials_from_elements_at_0_K_eV": {"Cr": 0.0}, "in_equilibrium_with": ["elemental Cr"]}, "unpaired_electrons": {"+5": 1, "+4": 2, "+3": 3, "+2": 4, "+1": 1, "0": null}, "capture_of_a_carrier": {"charge_before": 2, "captures": "hole", "zero_phonon_line_eV": 3.18, "relaxation_energy_eV": 1.63, "mean_phonon_energy_meV": 46, "huang_rhys_factor": 35.3, "classical_barrier_to_nonradiative_capture_eV": 0.37, "emission_peak_if_radiative_eV": 1.55, "emission_width_at_300_K_eV": 0.77}}, "bader_charges": {"method": "Bader's partition of r²SCAN's density in our DFT code, on VASP's structures and spins, in units of e. They are usually much smaller than formal charges. For these runs in our DFT code, VASP's structures were stretched evenly by 0.67% in length, to its own lattice for this crystal.", "by_the_cell's_charge": {"+5": {"guest": 2.02, "nearest_neighbours": [{"element": "O", "count": 4, "mean_charge": -1.14, "in_the_perfect_crystal": -1.44}]}, "+4": {"guest": 1.87, "nearest_neighbours": [{"element": "O", "count": 4, "mean_charge": -1.26, "in_the_perfect_crystal": -1.44}]}, "+3": {"guest": 1.7, "nearest_neighbours": [{"element": "O", "count": 6, "mean_charge": -1.38, "in_the_perfect_crystal": -1.44}]}, "+2": {"guest": 1.32, "nearest_neighbours": [{"element": "O", "count": 6, "mean_charge": -1.42, "in_the_perfect_crystal": -1.44}]}, "+1": {"guest": 0.96, "nearest_neighbours": [{"element": "O", "count": 6, "mean_charge": -1.42, "in_the_perfect_crystal": -1.44}]}, "0": {"guest": 0.48, "nearest_neighbours": [{"element": "O", "count": 3, "mean_charge": -1.43, "in_the_perfect_crystal": -1.44}]}}}, "second_code": {"method": "Our DFT code repeated the stable states in r²SCAN as single points on VASP's structures and spins, with its own PAW files and its own energies of the elements. It then searched each for a lower electronic state, with the spin free and the atoms held. The structures, the band edges, any change in a larger supercell and any hydrogen-like estimate are taken from the first calculation, so those aren't checked. For these runs in our DFT code, VASP's structures were stretched evenly by 0.67% in length, to its own lattice for this crystal.", "levels_above_valence_band": {"(+5/+4)": {"VASP_eV": 0.05, "dft_eV": 0.1, "difference_as_percent_of_the_gap": 1.0}, "(+4/+3)": {"VASP_eV": 0.74, "dft_eV": 0.84, "difference_as_percent_of_the_gap": 2.0}, "(+3/+2)": {"VASP_eV": 3.18, "dft_eV": 3.15, "difference_as_percent_of_the_gap": -0.4}, "(+2/+1)": {"VASP_eV": 4.0, "dft_eV": 4.03, "difference_as_percent_of_the_gap": 0.6}, "(+1/0)": {"VASP_eV": 4.7, "dft_eV": 4.52, "difference_as_percent_of_the_gap": -3.4}}, "formation_energy_from_the_elements_in_mid_gap": {"VASP_eV": 1.34, "dft_eV": 1.26, "difference_as_percent": -6.1}, "search_by_charge": {"+5": "It found no state more than 0.05 eV lower.", "+4": "It found no state more than 0.05 eV lower.", "+3": "It found no state more than 0.05 eV lower.", "+2": "It found no state more than 0.05 eV lower.", "+1": "It found no state more than 0.05 eV lower.", "0": "It found no state more than 0.05 eV lower."}}}, "HSE06": {"method": {"name": "HSE06 supercell at one k-point, with the atoms relaxed from where r²SCAN left them after a search in PBEsol, and corrected for its size, with r²SCAN's changes of energy in a larger supercell of 160 atoms", "program": "Our DFT code, after the semilocal runs in VASP 6.6.1, with our own scripts for the search, the relaxations and the size correction", "known_error": "As it's run here, against 9 measured levels of interstitials (all in Si or Ge), this method was 0.13 eV off on average, or 12% of the gap (28% at worst), where guessing mid-gap is 26% off. Any that it didn't find in the gap (2) count as at its edge. That missed our pass mark, since it lacked over a fifth of the levels. It gave no value for 1 more. The tests of the method as it's run here weren't blind: the calculation, and our rules for which values count, were refined after results on those cases had been seen, though nothing was fitted to them."}, "values": {"host_band_gap_eV": 5.46, "stable_charges": [4, 3, 2, 1, 0], "further_charges_may_be_stable": true, "transition_levels": [{"charges": "+4/+3", "above_valence_band_eV": 0.38, "below_conduction_band_eV": 5.08}, {"charges": "+3/+2", "above_valence_band_eV": 2.86, "below_conduction_band_eV": 2.6}, {"charges": "+2/+1", "above_valence_band_eV": 4.13, "below_conduction_band_eV": 1.34}, {"charges": "+1/0", "above_valence_band_eV": 4.78, "below_conduction_band_eV": 0.68}], "capture_of_a_carrier": {"charge_before": 2, "captures": "hole", "zero_phonon_line_eV": 2.86, "relaxation_energy_eV": 1.75, "mean_phonon_energy_meV": 49, "huang_rhys_factor": 35.4, "classical_barrier_to_nonradiative_capture_eV": 0.18, "emission_peak_if_radiative_eV": 1.11, "emission_width_at_300_K_eV": 0.8}}}, "DD-RSH-CAM": {"method": {"name": "DD-RSH-CAM supercell at one k-point, with the atoms relaxed from where r²SCAN left them after a search in PBEsol, and corrected for its size, with r²SCAN's changes of energy in a larger supercell of 160 atoms", "program": "Our DFT code, after the semilocal runs in VASP 6.6.1, with our own scripts for the search, the relaxations and the size correction", "known_error": "As it's run here, against 9 measured levels of interstitials (all in Si or Ge), this method was 0.23 eV off on average, or 20% of the gap (54% at worst), and mostly too high, where guessing mid-gap is 26% off. Any that it didn't find in the gap (2) count as at its edge. That missed our pass mark, since it lacked over a fifth of the levels. It gave no value for 1 more. The tests of the method as it's run here weren't blind: the calculation, and our rules for which values count, were refined after results on those cases had been seen, though nothing was fitted to them."}, "values": {"host_band_gap_eV": 6.73, "stable_charges": [4, 3, 2, 1, 0], "further_charges_may_be_stable": true, "transition_levels": [{"charges": "+4/+3", "above_valence_band_eV": 0.62, "below_conduction_band_eV": 6.11}, {"charges": "+3/+2", "above_valence_band_eV": 3.66, "below_conduction_band_eV": 3.07}, {"charges": "+2/+1", "above_valence_band_eV": 5.23, "below_conduction_band_eV": 1.5}, {"charges": "+1/0", "above_valence_band_eV": 6.06, "below_conduction_band_eV": 0.67}], "capture_of_a_carrier": {"charge_before": 2, "captures": "hole", "zero_phonon_line_eV": 3.66, "relaxation_energy_eV": 1.87, "mean_phonon_energy_meV": 52, "huang_rhys_factor": 35.7, "classical_barrier_to_nonradiative_capture_eV": 0.42, "emission_peak_if_radiative_eV": 1.78, "emission_width_at_300_K_eV": 0.84}}}}, "agreement": "The functionals r²SCAN, HSE06 and DD-RSH-CAM agree that this defect can turn positive (a donor level), but not on its charges: in r²SCAN it is stable at a charge of +5, +4, +3, +2, +1 and 0; in HSE06 and DD-RSH-CAM at +4, +3, +2, +1 and 0. A level counts here however deep it is, and needn't dope the crystal. Further charges may be stable in each. Of the levels that can be compared, (+4/+3) differs most: r²SCAN, HSE06 and DD-RSH-CAM put it 14%, 7% and 9% of the way up their gaps, and differ by 7% of the gap. These results aren't independent: the hybrids start from r²SCAN's structures and spins, or from each other's, and try no other charge, and r²SCAN takes HSE06's band edges. At a charge of +1 their spins differ, with a net moment of 1 μB in r²SCAN, 5 μB in HSE06 and 5 μB in DD-RSH-CAM.", "formation_energy_from_the_elements_in_mid_gap": {"about": "The guest comes from its element at 0 K, and any atom that it replaces returns to its own, so no compound limits their chemical potentials. The Fermi level is in the middle of HSE06's gap, and each method has its own lowest charge there. The elements have r²SCAN's structures and magnetic orders in each method, but for weak moments and moves worth under 0.05 eV, and any change that r²SCAN found in a larger supercell is added in each. Unless it's noted otherwise, the r²SCAN and rev-vdW-DF2 values are VASP's, shifted by our DFT code's difference from it on single points in r²SCAN. The HSE06 value comes from the same code and supercells as its levels, with no dispersion forces. The rev-vdW-DF2 value comes from single points in VASP on r²SCAN's structures and spins, at each charge within 0.5 eV of the lowest in r²SCAN. HSE06's and rev-vdW-DF2's formation energies haven't been checked against measurements.", "r²SCAN": {"program": "VASP, shifted towards our DFT code", "charge": 3, "energy_eV": 1.26}, "HSE06": {"no_value": "It isn't settled in this method."}, "rev-vdW-DF2": {"program": "VASP, shifted towards our DFT code", "charge": 3, "energy_eV": 2.0}, "agreement": {"on_the_sign": "they agree", "spread_eV": 0.74, "spread_as_percent_of_the_mean_size": 45}}, "explaining_quantities": {"about": "These are for the first supercell, and the charges that came out stable, except those whose energy is only an estimate. Each functional relaxes from the last one's structure, and stops once it's predicted to gain under 8 meV more (16 in r²SCAN, after its first step), so distances may be a few hundredths of an Å off its own minimum, or still the last one's. One k-point can split bonds that should be equal, by as much as 6% for a soft centre in a narrow gap, and so a splitting of that size doesn't show a real distortion. A guest's move off its site may be false too. Orbitals are Kohn–Sham ones at the supercell's one k-point, which misses the band edges, and count from that functional's own valence-band top with no correction for the cell's charge, so they aren't transition levels. The nearest atoms needn't all be bonded.", "host_band_edges_on_r²SCAN's_structure_with_the_mean_potentials_aligned": {"r²SCAN": {"valence_band_top_eV": 0.0, "conduction_band_bottom_eV": 4.52}, "HSE06": {"valence_band_top_eV": -0.75, "conduction_band_bottom_eV": 4.7}}, "host_static_permittivity_in_r²SCAN_principal_values": [12.7, 12.7, 12.7], "r²SCAN": {"moments_and_shares": "within VASP's atomic spheres", "by_charge": {"+5": {"nearest_atoms_Å": {"O": [1.73, 1.73, 1.76, 1.76]}, "largest_move_of_a_host_atom_Å": 0.65, "the_cell's_moment_μB": 1, "moment_on_the_guest_μB": 0.93, "highest_filled_orbital": {"eV": -0.18, "percent_on_the_guest": 2}, "lowest_empty_orbital": {"eV": 0.54, "percent_on_the_guest": 64}}, "+4": {"nearest_atoms_Å": {"O": [1.8, 1.82, 1.82, 1.84]}, "largest_move_of_a_host_atom_Å": 0.5, "the_cell's_moment_μB": 2, "moment_on_the_guest_μB": 1.71, "highest_filled_orbital": {"eV": 0.34, "percent_on_the_guest": 58}, "lowest_empty_orbital": {"eV": 2.05, "percent_on_the_guest": 69}}, "+3": {"nearest_atoms_Å": {"O": [2.04, 2.04, 2.04, 2.04, 2.04, 2.05]}, "largest_move_of_a_host_atom_Å": 0.35, "the_cell's_moment_μB": 3, "moment_on_the_guest_μB": 2.55, "highest_filled_orbital": {"eV": 0.52, "percent_on_the_guest": 71}, "lowest_empty_orbital": {"eV": 3.75, "percent_on_the_guest": 68}}, "+2": {"no_atom_moved_in_this_functional": true, "nearest_atoms_Å": {"O": [2.06, 2.06, 2.07, 2.07, 2.41, 2.41]}, "largest_move_of_a_host_atom_Å": 0.31, "the_cell's_moment_μB": 4, "moment_on_the_guest_μB": 3.21, "highest_filled_orbital": {"eV": 2.48, "percent_on_the_guest": 73}, "lowest_empty_orbital": {"eV": 4.33, "percent_on_the_guest": 50}}, "+1": {"nearest_atoms_Å": {"O": [2.19, 2.19, 2.2, 2.2, 2.2, 2.2]}, "largest_move_of_a_host_atom_Å": 0.17, "the_cell's_moment_μB": 1, "moment_on_the_guest_μB": 0.84, "highest_filled_orbital": {"eV": 3.08, "percent_on_the_guest": 72}, "lowest_empty_orbital": {"eV": 4.65, "percent_on_the_guest": 55}}, "0": {"is_settled": false, "nearest_atoms_Å": {"O": [1.95, 1.98, 2.01], "Dy": [2.56]}, "largest_move_of_a_host_atom_Å": 0.27, "the_cell's_moment_μB": 4, "moment_on_the_guest_μB": 3.14, "highest_filled_orbital": {"eV": 3.51, "percent_on_the_guest": 36}, "lowest_empty_orbital": {"eV": 4.89, "percent_on_the_guest": 10}}}}, "HSE06": {"moments_and_shares": "Hirshfeld's and Voronoi's, in our DFT code", "by_charge": {"+4": {"nearest_atoms_Å": {"O": [1.77, 1.8, 1.8, 1.81]}, "largest_move_of_a_host_atom_Å": 0.51, "the_cell's_moment_μB": 2, "moment_on_the_guest_μB": 1.74, "highest_filled_orbital": {"eV": -0.14, "percent_on_the_guest": 19}, "lowest_empty_orbital": {"eV": 3.47, "percent_on_the_guest": 62}}, "+3": {"nearest_atoms_Å": {"O": [2.03, 2.03, 2.04, 2.04, 2.04, 2.04]}, "largest_move_of_a_host_atom_Å": 0.35, "the_cell's_moment_μB": 3, "moment_on_the_guest_μB": 2.68, "highest_filled_orbital": {"eV": -0.03, "percent_on_the_guest": 32}, "lowest_empty_orbital": {"eV": 5.05, "percent_on_the_guest": 50}}, "+2": {"nearest_atoms_Å": {"O": [2.07, 2.07, 2.07, 2.07, 2.4, 2.4]}, "largest_move_of_a_host_atom_Å": 0.3, "the_cell's_moment_μB": 4, "moment_on_the_guest_μB": 3.43, "highest_filled_orbital": {"eV": 1.97, "percent_on_the_guest": 63}, "lowest_empty_orbital": {"eV": 5.55, "percent_on_the_guest": 30}}, "+1": {"nearest_atoms_Å": {"O": [2.31, 2.31, 2.31, 2.31, 2.32, 2.32], "Dy": [2.8, 2.8, 2.8, 2.8, 2.8, 2.8]}, "largest_move_of_a_host_atom_Å": 0.13, "the_cell's_moment_μB": 5, "moment_on_the_guest_μB": 4.13, "highest_filled_orbital": {"eV": 3.23, "percent_on_the_guest": 74}, "lowest_empty_orbital": {"eV": 5.76, "percent_on_the_guest": 2}}, "0": {"nearest_atoms_Å": {"O": [1.97, 2.0, 2.03], "Dy": [2.58]}, "largest_move_of_a_host_atom_Å": 0.27, "the_cell's_moment_μB": 4, "moment_on_the_guest_μB": 3.56, "highest_filled_orbital": {"eV": 4.09, "percent_on_the_guest": 35}, "lowest_empty_orbital": {"eV": 5.86, "percent_on_the_guest": 3}}}}, "DD-RSH-CAM": {"moments_and_shares": "Hirshfeld's and Voronoi's, in our DFT code", "by_charge": {"+4": {"nearest_atoms_Å": {"O": [1.75, 1.78, 1.78, 1.8]}, "largest_move_of_a_host_atom_Å": 0.53, "the_cell's_moment_μB": 2, "moment_on_the_guest_μB": 1.83, "highest_filled_orbital": {"eV": -0.16, "percent_on_the_guest": 0}, "lowest_empty_orbital": {"eV": 5.23, "percent_on_the_guest": 61}}, "+3": {"nearest_atoms_Å": {"O": [2.02, 2.02, 2.02, 2.02, 2.02, 2.02]}, "largest_move_of_a_host_atom_Å": 0.37, "the_cell's_moment_μB": 3, "moment_on_the_guest_μB": 2.75, "highest_filled_orbital": {"eV": -0.13, "percent_on_the_guest": 0}, "lowest_empty_orbital": {"eV": 6.92, "percent_on_the_guest": 14}}, "+2": {"nearest_atoms_Å": {"O": [2.08, 2.08, 2.08, 2.08, 2.36, 2.36]}, "largest_move_of_a_host_atom_Å": 0.29, "the_cell's_moment_μB": 4, "moment_on_the_guest_μB": 3.53, "highest_filled_orbital": {"eV": 1.48, "percent_on_the_guest": 52}, "lowest_empty_orbital": {"eV": 7.0, "percent_on_the_guest": 1}}, "+1": {"nearest_atoms_Å": {"O": [2.31, 2.31, 2.31, 2.31, 2.31, 2.31], "Dy": [2.8, 2.8, 2.8, 2.8, 2.8, 2.8]}, "largest_move_of_a_host_atom_Å": 0.13, "the_cell's_moment_μB": 5, "moment_on_the_guest_μB": 4.22, "highest_filled_orbital": {"eV": 2.73, "percent_on_the_guest": 69}, "lowest_empty_orbital": {"eV": 7.07, "percent_on_the_guest": 2}}, "0": {"nearest_atoms_Å": {"O": [1.99, 2.02, 2.06], "Dy": [2.59]}, "largest_move_of_a_host_atom_Å": 0.24, "the_cell's_moment_μB": 4, "moment_on_the_guest_μB": 3.84, "highest_filled_orbital": {"eV": 4.76, "percent_on_the_guest": 26}, "lowest_empty_orbital": {"eV": 7.15, "percent_on_the_guest": 2}}}}}, "structure": {"host": {"relaxed_in": "r²SCAN", "relaxed_by": "VASP 6.6.1", "cell": {"a": 10.599}, "sites": [["Dy", "8a", 0, 0, 0], ["Dy", "24d", 0.2823, 0, 0.25], ["O", "48e", 0.0986, 0.1412, 0.6295]], "starting_structure": "a calculated one from the Materials Project"}, "defect_in_r²SCAN": {"supercell_vectors_Å": [[0.0, 0.0, -10.599], [0.0, 10.599, 0.0], [10.599, 0.0, 0.0]], "the_16_nearest_atoms_from_the_guest_by_charge_Å": {"+5": [["O", -1.09, -0.64, -1.18], ["O", 1.09, -0.63, 1.18], ["O", -0.98, 1.15, 0.9], ["O", 0.98, 1.14, -0.91], ["O", -1.38, -1.52, 1.28], ["O", 1.39, -1.53, -1.29], ["Dy", 0.01, -2.75, 0.0], ["Dy", -0.36, -0.13, 2.94], ["Dy", 0.38, -0.14, -2.94], ["Dy", -2.97, -0.18, 0.12], ["Dy", 2.97, -0.17, -0.12], ["Dy", 0.01, 3.1, 0.0], ["O", -3.7, 1.34, -1.31], ["O", 3.71, 1.34, 1.3], ["O", -1.29, 0.89, -3.84], ["O", 1.31, 0.89, 3.85]], "+4": [["O", 0.96, -1.23, 0.89], ["O", -1.19, 0.71, 1.18], ["O", 1.07, 0.7, -1.29], ["O", -1.04, -1.18, -0.95], ["O", 1.31, 1.43, 1.2], ["O", -1.51, 1.54, -1.39], ["Dy", -0.08, 2.68, -0.09], ["Dy", 0.3, 0.07, 2.86], ["Dy", 2.89, 0.11, 0.03], ["Dy", -0.42, 0.07, -2.94], ["Dy", -2.96, 0.11, -0.16], ["Dy", -0.06, -3.11, -0.06], ["O", -1.36, -0.97, 3.79], ["O", 3.65, -1.41, -1.38], ["O", 1.24, -0.96, -3.9], ["O", -3.77, -1.42, 1.26]], "+3": [["O", -1.37, -0.91, -1.2], ["O", 1.37, 0.91, 1.2], ["O", -1.21, 1.37, 0.91], ["O", 1.21, -1.37, -0.91], ["O", -0.91, -1.21, 1.37], ["O", 0.92, 1.21, -1.38], ["Dy", -0.02, 0.29, 2.85], ["Dy", -2.85, -0.02, 0.29], ["Dy", 0.02, -0.29, -2.86], ["Dy", 0.3, 2.86, 0.02], ["Dy", 2.86, 0.02, -0.29], ["Dy", -0.29, -2.86, -0.02], ["O", -3.75, 1.14, -1.31], ["O", -1.3, 3.75, -1.15], ["O", 3.75, -1.15, 1.31], ["O", 1.31, -3.75, 1.14]], "+2": [["O", -1.16, 1.4, 0.97], ["O", 1.16, -1.4, -0.97], ["O", 0.97, 1.21, -1.37], ["O", -0.97, -1.21, 1.37], ["O", -1.62, -1.16, -1.35], ["O", 1.62, 1.16, 1.35], ["Dy", -2.81, -0.05, 0.27], ["Dy", 0.06, 0.35, 2.8], ["Dy", -0.05, -0.35, -2.8], ["Dy", 2.81, 0.05, -0.27], ["Dy", -0.34, -2.84, -0.05], ["Dy", 0.34, 2.84, 0.05], ["O", -1.29, 3.72, -1.14], ["O", 1.29, -3.72, 1.14], ["O", -1.15, 1.29, -3.73], ["O", 1.15, -1.29, 3.73]], "+1": [["O", 1.06, 1.24, -1.46], ["O", -1.06, -1.25, 1.46], ["O", -1.24, 1.46, 1.06], ["O", 1.24, -1.47, -1.06], ["O", -1.47, -1.06, -1.25], ["O", 1.47, 1.06, 1.25], ["Dy", 0.31, 2.76, 0.02], ["Dy", -0.02, 0.31, 2.76], ["Dy", 0.02, -0.31, -2.76], ["Dy", 2.76, 0.02, -0.31], ["Dy", -2.76, -0.02, 0.31], ["Dy", -0.31, -2.76, -0.02], ["O", -1.3, 3.72, -1.15], ["O", -3.72, 1.15, -1.3], ["O", 3.72, -1.15, 1.3], ["O", 1.3, -3.72, 1.16]], "0, not settled": [["O", -1.58, -0.67, 0.94], ["O", 0.6, 1.65, 0.91], ["O", 1.05, -0.82, -1.5], ["Dy", -0.51, -2.45, -0.55], ["Dy", 2.41, 0.84, -0.5], ["Dy", -0.38, 0.39, 2.66], ["Dy", -0.45, 0.46, -2.82], ["O", -1.81, -1.2, -2.0], ["O", 0.98, 2.06, -2.01], ["O", -1.99, 1.76, -1.59], ["Dy", -3.12, 0.12, -0.53], ["Dy", -0.43, 3.12, -0.54], ["O", 3.49, -0.81, 0.49], ["O", 0.91, -3.37, 0.99], ["O", 0.96, -1.22, 3.46], ["Dy", 2.45, -2.11, 2.05]]}}}, "notes": {"on all the methods": ["Charges from +6 to 0 were calculated, in a supercell of 80 atoms whose images lie 10.6 Å apart. There, at one mean-value k-point, away from Γ, VASP relaxed 136 defect structures with PBEsol, and then, with r²SCAN, the best at each charge that the defect held. A relaxation stops, often at its first step in the second functional, once it is predicted to gain under 4 meV more in the first or 8 meV in the second (16 after its first step), and that gain is counted. One that runs out of steps may have up to 50 meV left. The size correction (after Kumagai and Oba) uses a static permittivity of 12.7. Of the structures in PBEsol, 72 began from random places, at charges of +5, +4, +3, +2, +1 and 0. Where PBEsol left other forms near the best there, the lowest few were relaxed in r²SCAN too. Last, ten in PBEsol began from the best structure of a nearby charge. That stage, with its finds carried to nearby charges, lowered the first supercell's own state by 0.23 eV at +5 and 0.13 eV at +4. Since the first supercell's size can decide between close structures, two more of them, at charges of +5 and +4, were relaxed in r²SCAN in a larger one too. No clearly lower state came of that.", "Only its likeliest places and some random ones were calculated, so a lower one may have been missed.", "A guest that takes a host atom's site, and leaves that atom between the others, can count as this defect too, but the search often misses such forms. The values aren't compared with those of the two as separate defects, which may cost less.", "Only the nearest neighbours are listed, so longer bonds may be left out.", "Every value leaves out spin–orbit coupling, which in r²SCAN narrows the host's gap by 0.02 eV (0%).", "The host was relaxed with its symmetry kept. On a coarser k-mesh that both codes took, VASP's gap with the supercell's PAW files differs from our DFT code's in HSE06 by +0.041 eV (+0.7%), and in DD-RSH-CAM by +0.044 eV (+0.7%). The conduction-band bottom is set by our DFT code's gap, so depths below it from VASP's cells would change by as much against VASP's own.", "DD-RSH-CAM's share of exact exchange comes from the electronic permittivity in r²SCAN, and wasn't made self-consistent. Fitted to the screening in the random-phase approximation on r²SCAN's bands, its inverse range is 1.41 Å⁻¹.", "The search can still miss a lower structure. In 91 settled defects of a random sample, twelve further random starting structures at each charge that they held lowered the least energy at some Fermi level by over 0.1 eV in 11, in r²SCAN's first supercell. The median of those falls was 0.4 eV (17% of the gap), and the largest 1.9 eV. Counting unstable charges too, 27 of 424 states fell by over 0.1 eV. This record's values include no such further random structures.", "Our DFT code ran the hybrids, and any G₀W₀, on VASP's lattice, where its own r²SCAN has this crystal under a pressure of 3.3 GPa. ", "At a charge of +5 and +4, the stage with random starts replaced the search's earlier state, for a gain of under 0.5 eV. That earlier state may not have gone on to any larger supercell or hybrid, where it could be the lower. ", "To scale any error here, 0.1 eV is 1.8% of this crystal's gap in HSE06. The tests and other runs of ours that the methods' notes cite mostly used earlier builds of the programs."], "on r²SCAN": ["At a charge of +1, HSE06's search found another spin lower, by up to 0.41 eV. That may not have been run or counted in r²SCAN, so its energy there may be too high, and a level wrong or missing.", "Aligned by the mean electrostatic potential, HSE06's valence-band top lies 0.75 eV below r²SCAN's, and its conduction-band bottom 0.18 eV above r²SCAN's, whose gap is 4.52 eV with the supercell's settings. The 4f electrons of Dy are held in the core, so any band edge, level or trapping that they would bring is left out. Unless it is said below, a deep level stays put while those edges move, so its depth changes by that edge's shift.", "With r²SCAN, VASP also relaxed the states that are stable or nearly so in a larger supercell, of 160 atoms whose images lie 15.0 Å apart, and corrected them likewise. That changed their energies by +0.07 eV at +5, +0.05 eV at +4, +0.11 eV at +3, +0.02 eV at +2, 0.00 eV at +1 and −0.01 eV at 0. The results include those changes, while the structures and the relaxation that follows a capture are the first cell's. Any other charge takes the change of the nearest one that was repeated. Counting from the valence-band top, the first cell alone gave (+5/+4) at 0.07 eV; (+4/+3) at 0.68 eV; (+3/+2) at 3.26 eV; (+2/+1) at 4.02 eV; (+1/0) at 4.71 eV. A still larger cell might move the formation energy by up to as much again, either way.", "At a charge of +4, with two unpaired electrons and 90% of the atoms' spin on one Cr, it has 4 O at 1.80 to 1.84 Å. At a charge of +3, with three unpaired electrons and 96% of the atoms' spin on one Cr, it has 6 O at 2.04 Å. At a charge of +5, with one unpaired electron and 81% of the atoms' spin on one Cr, it has 4 O at 1.73 to 1.76 Å. At a charge of +2, with four unpaired electrons and 92% of the atoms' spin on one Cr, it has 6 O at 2.06 to 2.41 Å. At a charge of +1, with one unpaired electron and 88% of the atoms' spin on one Cr, it has 6 O at 2.20 Å.", "At a charge of +2 the defect can capture a hole from the valence-band top, which frees 3.18 eV. The atoms then move, by 3.7 amu^½ Å in mass-weighted distance, and give 1.63 eV to phonons, so the emission peaks at 1.55 eV. Of that relaxation, 0.41 eV is the correction for the cell's size, mostly for the ions' polarisation beyond it. The motion and its forces are only those within the cell. By the forces that set off that motion, the phonons' mean energy is 46 meV, and so the Huang–Rhys factor is 35. That makes the band 0.65 eV wide at half its height in the cold, and 0.77 eV at 300 K. The two states' parabolas cross 0.37 eV up, which is the classical barrier to capture without light. Any error in HSE06's gap passes into these energies. Stiff modes rule the phonons' mean energy, so the Huang–Rhys factor is a lower bound. This isn't the light of a transition within Cr's own d or f shells, which wasn't calculated. The hole is taken from its band's edge, though by this method it first traps itself in this crystal, by 0.48 eV, which would lower the zero-phonon line by as much. In our tests of an earlier version of this method in GaN, emission peaks were 0.15 to 0.9 eV too low, or 4 to 26% of its gap.", "At a charge of +4 and +2 at least one starting structure didn't settle, or moved atoms too far out for this cell, and is left out. Where Cr has a partly filled d or f shell, its levels are less sure, since r²SCAN misplaces such a shell. The spin isn't settled, since in the first supercell, with no unpaired electrons the charge of 0 lies only about 0.10 eV higher than with four. No run was made at a negative charge, since the search stops where PBEsol shows no level of the defect's own for more electrons, so such a state isn't ruled out. That near the valence-band top, and at so high a charge, (+5/+4) may not lie in the gap at all, given the error of the correction for the cell's size. At a charge of +5 the correction for the cell's size is 4.3 eV. It takes the charge as a point, and hasn't been tested here at so high a charge, so what rests on that state is less sure than usual.", "With the Fermi level less than 2.31 eV above the valence-band top its energy is below zero, so it would form until it had pushed the Fermi level back.", "At a charge of +6, where it isn't stable, the last carriers may be the band's own, which only so small a cell holds near the defect. The size correction reaches 5.7 eV in the first supercell, so the energy at a charge of +6, +5, +4 and +3 is less sure. The level (+5/+4) lies inside r²SCAN's own valence band, and would leave the gap if it moved with that edge to HSE06's. The level (+4/+3) lies inside r²SCAN's own valence band, and would leave the gap if it moved with that edge to HSE06's. By this method, the last hole at a charge of +5 is bound hardly more deeply, if at all, than one that traps itself in the perfect crystal, which gains 0.48 eV with its self-interaction avoided. So it may belong or pass to the host, and that charge may not be stable. Its structure at a charge of 0 isn't described here, and may differ by bonds that are broken or made. HSE06 often makes so wide a gap too narrow, by a few tenths of an eV or, in the widest, by over 2 eV, so levels may lie further from one edge or both than is given, and one just inside the true gap may be missed. The edges' error also passes into the formation energies of charged states, and of those with a shallow or localised carrier.", "The chemical potentials rest on energies at 0 K in r²SCAN, by our DFT code, of the elements, the host and any competing phases, each relaxed within its symmetry and searched for lower magnetic states in small cells. Those phases were picked from lists of known and predicted crystals by earlier calculations and learned potentials' estimates, so one may have been missed. Unmeasured cells that seem to be only the host with a little of the guest weren't counted.", "In our DFT code's runs too the 4f electrons of Dy were held in the core, which can put a potential that is counted from the metal some tenths of an eV off."], "on HSE06": ["Our DFT code then relaxed the perfect cell and eleven of the defect's structures in HSE06, on the same lattice. The perfect cell's atoms hardly moved. The valence-band top and the gap of 5.46 eV are HSE06's by our DFT code for the crystal's own cell, whose atoms were relaxed likewise, but on a k-mesh and with its symmetry kept. That widened the gap by 0.01 eV. The 4f electrons of Dy are held in the core, so any band edge, level or trapping that they would bring is left out.", "At each structure's end our DFT code searched for a lower electronic state, with the net spin free. The atoms were held in that search, so it can miss a state that is lower only once they have moved. At a charge of +1 the state that counts is that search's, with five unpaired electrons, and lies 0.41 eV below the state with three unpaired electrons from which the search began, which is part of its gain on relaxing.", "With r²SCAN, VASP also relaxed the states that are stable or nearly so in a larger supercell, of 160 atoms whose images lie 15.0 Å apart, and corrected them likewise. That changed their energies by +0.07 eV at +5, +0.05 eV at +4, +0.11 eV at +3, +0.02 eV at +2, 0.00 eV at +1 and −0.01 eV at 0. HSE06 wasn't run in that cell, and its energies at those charges are given the same changes. Any other charge takes the change of the nearest one that was repeated.", "As the Fermi level rises through the gap, the defect's charge goes from +4 to +3, then +2, then +1, then 0. (+4/+3) lies 0.38 eV above the valence-band top and 5.08 eV below the conduction-band bottom. (+3/+2) lies 2.86 eV above the valence-band top and 2.60 eV below the conduction-band bottom. (+2/+1) lies 4.13 eV above the valence-band top and 1.34 eV below the conduction-band bottom. (+1/0) lies 4.78 eV above the valence-band top and 0.68 eV below the conduction-band bottom. No negative state was found to be stable in the gap.", "Counting from the valence-band top, the study from r²SCAN's energies, in HSE06's gap of 5.45 eV on r²SCAN's structure, has (+5/+4) at 0.05 eV; (+4/+3) at 0.74 eV; (+3/+2) at 3.18 eV; (+2/+1) at 4.00 eV; (+1/0) at 4.70 eV.", "At a charge of +4, with two unpaired electrons and 85% of the atoms' spin on one Cr, it has 4 O at 1.77 to 1.81 Å. At a charge of +3, with three unpaired electrons and 89% of the atoms' spin on one Cr, it has 6 O at 2.04 Å. At a charge of +2, with four unpaired electrons and 86% of the atoms' spin on one Cr, it has 6 O at 2.07 to 2.40 Å. At a charge of +1, with five unpaired electrons and 83% of the atoms' spin on one Cr, it has 6 O at 2.31 Å and 6 Dy at 2.80 Å. At a charge of 0, with four unpaired electrons and 80% of the atoms' spin on one Cr, it has 3 O at 1.97 to 2.03 Å.", "The defect's own relaxation in HSE06 gained 0.09 eV at +6, 0.07 eV at +5, 0.04 eV at +4, 0.02 eV at +3, 0.02 eV at +2, 0.44 eV at +1 and 0.03 eV at 0.", "At a charge of +2 the defect can capture a hole from the valence-band top, which frees 2.86 eV. The atoms then move, by 3.7 amu^½ Å in mass-weighted distance, and give 1.75 eV to phonons, so the emission peaks at 1.11 eV. Of that relaxation, 0.40 eV is the correction for the cell's size, mostly for the ions' polarisation beyond it. The motion and its forces are only those within the cell. By the forces that set off that motion, the phonons' mean energy is 49 meV, and so the Huang–Rhys factor is 35. That makes the band 0.69 eV wide at half its height in the cold, and 0.80 eV at 300 K. The two states' parabolas cross 0.18 eV up, which is the classical barrier to capture without light. Any error in HSE06's gap passes into these energies. Stiff modes rule the phonons' mean energy, so the Huang–Rhys factor is a lower bound. This isn't the light of a transition within Cr's own d or f shells, which wasn't calculated. This hybrid's light, as it's calculated here, wasn't checked against measurement.", "At a charge of +4 and +2 at least one starting structure didn't settle, or moved atoms too far out for this cell, and is left out. Where Cr has a partly filled d or f shell, its levels are less sure, since its starting structures and spins come from semilocal functionals, and a hybrid too can misplace such a shell. No run was made at a negative charge, since the search stops where PBEsol shows no level of the defect's own for more electrons, so such a state isn't ruled out.", "HSE06 often makes so wide a gap too narrow, by a few tenths of an eV or, in the widest, by over 2 eV, so levels may lie further from one edge or both than is given, and one just inside the true gap may be missed."], "on DD-RSH-CAM": ["Our DFT code then relaxed the perfect cell and eleven of the defect's structures in DD-RSH-CAM, on the same lattice. The perfect cell's atoms hardly moved. The valence-band top and the gap of 6.73 eV are DD-RSH-CAM's by our DFT code for the crystal's own cell, whose atoms were relaxed likewise, but on a k-mesh and with its symmetry kept. That narrowed the gap by 0.01 eV. The 4f electrons of Dy are held in the core, so any band edge, level or trapping that they would bring is left out. DD-RSH-CAM's share of exact exchange falls from 100% at short range to 25% at long range, which is the inverse of the crystal's electronic permittivity, and is half way between at 0.3 Å.", "At each structure's end our DFT code searched for a lower electronic state, with the net spin free. The atoms were held in that search, so it can miss a state that is lower only once they have moved. At a charge of +6 the state that counts is that search's, with two unpaired electrons, and lies 1.26 eV below the state with no net spin from which the search began, which is part of its gain on relaxing. At a charge of +1 the state that counts is that search's, with five unpaired electrons, and lies 0.91 eV below the state with one unpaired electron from which the search began, which is part of its gain on relaxing.", "With r²SCAN, VASP also relaxed the states that are stable or nearly so in a larger supercell, of 160 atoms whose images lie 15.0 Å apart, and corrected them likewise. That changed their energies by +0.07 eV at +5, +0.05 eV at +4, +0.11 eV at +3, +0.02 eV at +2, 0.00 eV at +1 and −0.01 eV at 0. DD-RSH-CAM wasn't run in that cell, and its energies at those charges are given the same changes. Any other charge takes the change of the nearest one that was repeated.", "As the Fermi level rises through the gap, the defect's charge goes from +4 to +3, then +2, then +1, then 0. (+4/+3) lies 0.62 eV above the valence-band top and 6.11 eV below the conduction-band bottom. (+3/+2) lies 3.66 eV above the valence-band top and 3.07 eV below the conduction-band bottom. (+2/+1) lies 5.23 eV above the valence-band top and 1.50 eV below the conduction-band bottom. (+1/0) lies 6.06 eV above the valence-band top and 0.67 eV below the conduction-band bottom. No negative state was found to be stable in the gap.", "Counting from the valence-band top, the study from r²SCAN's energies, in HSE06's gap of 5.5 eV, has (+5/+4) at 0.05 eV; (+4/+3) at 0.74 eV; (+3/+2) at 3.18 eV; (+2/+1) at 4.00 eV; (+1/0) at 4.70 eV. That puts (+5/+4) 5.41 eV, (+4/+3) 4.72 eV, (+3/+2) 2.27 eV, (+2/+1) 1.45 eV and (+1/0) 0.75 eV below HSE06's conduction-band bottom.", "At a charge of +4, with two unpaired electrons and 89% of the atoms' spin on one Cr, it has 4 O at 1.75 to 1.80 Å. At a charge of +3, with three unpaired electrons and 92% of the atoms' spin on one Cr, it has 6 O at 2.02 Å. At a charge of +2, with four unpaired electrons and 88% of the atoms' spin on one Cr, it has 6 O at 2.08 to 2.36 Å. At a charge of +1, with five unpaired electrons and 85% of the atoms' spin on one Cr, it has 6 O at 2.31 Å and 6 Dy at 2.80 Å. At a charge of 0, with four unpaired electrons and 83% of the atoms' spin on one Cr, it has 3 O at 1.99 to 2.06 Å.", "The defect's own relaxation in DD-RSH-CAM gained 1.60 eV at +6, 0.21 eV at +5, 0.10 eV at +4, 0.03 eV at +3, 0.03 eV at +2, 0.94 eV at +1 and 0.09 eV at 0.", "At a charge of +2 the defect can capture a hole from the valence-band top, which frees 3.66 eV. The atoms then move, by 3.5 amu^½ Å in mass-weighted distance, and give 1.87 eV to phonons, so the emission peaks at 1.78 eV. Of that relaxation, 0.42 eV is the correction for the cell's size, mostly for the ions' polarisation beyond it. The motion and its forces are only those within the cell. By the forces that set off that motion, the phonons' mean energy is 52 meV, and so the Huang–Rhys factor is 36. That makes the band 0.74 eV wide at half its height in the cold, and 0.84 eV at 300 K. The two states' parabolas cross 0.42 eV up, which is the classical barrier to capture without light. Any error in DD-RSH-CAM's gap passes into these energies. Stiff modes rule the phonons' mean energy, so the Huang–Rhys factor is a lower bound. This isn't the light of a transition within Cr's own d or f shells, which wasn't calculated. This hybrid's light, as it's calculated here, wasn't checked against measurement.", "At a charge of +4 and +2 at least one starting structure didn't settle, or moved atoms too far out for this cell, and is left out. Where Cr has a partly filled d or f shell, its levels are less sure, since its starting structures and spins come from semilocal functionals, and a hybrid too can misplace such a shell. No run was made at a negative charge, since the search stops where PBEsol shows no level of the defect's own for more electrons, so such a state isn't ruled out.", "In our tests on oxides of Zn, Cd or main-group metals, DD-RSH-CAM's gap was usually wider than the measured one, in nine of them by 0.7 eV on average. So this gap may be too wide, and levels may lie nearer one edge or both than is given."]}, "run_times": ["HSE06 single point, with a search for lower states, in our DFT code, 2 runs (80 to 81 atoms): 390 to 932 s each on 8 vCPUs (AMD EPYC, Intel Xeon).", "HSE06 relaxation, with a search for lower states, in our DFT code, 12 runs (80 to 81 atoms): 262 to 5,621 s each on 8 vCPUs (AMD EPYC, Intel Xeon).", "HSE06 band edges of the host in our DFT code (40 atoms): 62 s on 16 vCPUs (AMD EPYC).", "HSE06 relaxation of the host's own cell in our DFT code (40 atoms): 125 s on 8 vCPUs (AMD EPYC).", "HSE06 band edges of the host in our DFT code (40 atoms): 200 s on 8 vCPUs (Intel Xeon).", "DD-RSH-CAM single point, with a search for lower states, in our DFT code, 2 runs (80 to 81 atoms): 574 to 983 s each on 8 vCPUs (AMD EPYC).", "DD-RSH-CAM relaxation, with a search for lower states, in our DFT code, 12 runs (80 to 81 atoms): 232 to 20,353 s each on 8 vCPUs (AMD EPYC, Intel Xeon).", "DD-RSH-CAM band edges of the host in our DFT code (40 atoms): 78 s on 16 vCPUs (AMD EPYC).", "DD-RSH-CAM relaxation of the host's own cell in our DFT code (40 atoms): 244 s on 8 vCPUs (AMD EPYC).", "DD-RSH-CAM band edges of the host in our DFT code (40 atoms): 572 s on 8 vCPUs (Intel Xeon).", "HSE06 single point of a reference in our DFT code (2 atoms): 29 s on 8 vCPUs (AMD EPYC).", "r²SCAN single point, with a search for lower states, in our DFT code, 7 runs (80 to 81 atoms): 59 to 219 s each on 8 vCPUs (AMD EPYC, Intel Xeon).", "r²SCAN single point of a reference in our DFT code (2 atoms): 8 s on 8 vCPUs (AMD EPYC)."]}